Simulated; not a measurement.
{"formula": "SmNi4Sn2", "space_group": "I4/mcm", "property": "orbital make-up of the electronic states", "method": {"name": "r²SCAN, with Löwdin's projections of the states", "program": "our DFT code", "known_error": "In our tests on 61 crystals, our DFT code and VASP agreed within 0.05 eV on a centre and 1 point on a share nine times in ten, but another choice of orbitals often changes a share by 10 to 60% of itself, and typically moves a centre by 0.1 eV, or by 0.3 for an early metal's d and 0.7 for a metal's p."}, "notes": ["Our DFT code projects the states on free atoms' orbitals, made orthogonal by Löwdin's method, and our own script averages over energy, so counts and shares are approximate.", "A shell's centre is the mean energy of the middle 80% of its filled states, over all its element's atoms, and its marks are the means around their 10% and 90% points. Its count includes its share of the bonds, so a formally empty shell has one too.", "Energies are from the Fermi level, and states are counted down to −12 eV, or −17 for Sm 5d, Sn 5s and Sn 5p. A shell may have gaps between its marks, so its centre is a mean and needn't be a level. Weight in a distant band can pull a mark far out, and the centre too.", "Densities of states are of both spins, and are converged to about 5%, except beside narrow peaks and in dips. Those at the Fermi level are averaged over about 0.1 eV, so beside a steep edge they take in its tail.", "The rest of the states lies in shells that aren't named, such as most elements' outer s, or in no orbital, as between the atoms. Most metals' empty p shells aren't projected on, so their neighbours' counts and shares take in part of that weight.", "The d shell of Sm is wide enough to take in part of the neighbours' states, so its weight in the filled states and at the Fermi level can be too high.", "These states are calculated without spin–orbit coupling, which would split Sn 5p.", "The remaining notes are on the crystal's structure and ground state.", "Sm is calculated as trivalent, with its 4f electrons held in the core, so their moment and levels are left out. Its PAW file is pslibrary's, regenerated with an added f projector that was set by agreement with VASP.", "The ground state's values with spin–orbit coupling are our DFT code's without it, plus the changes that VASP finds in r²SCAN, since our DFT code can't add it with our PAW files that hold 4f electrons in the core."], "structure": {"cell": {"a": 7.597, "c": 7.874}, "sites": [["Sm", "4a", 0, 0, 0.25], ["Ni", "16l", 0.1371, 0.6371, 0.1643], ["Sn", "8h", 0.3392, 0.8392, 0]], "relaxed_in": "r²SCAN", "starting_structure": "a calculated one from the Open Quantum Materials Database"}, "values": {"filled_shells": {"Sm 5d": {"electrons_per_atom": 2.3, "centre_eV": -2.54, "lower_mark_eV": -6.7, "upper_mark_eV": -0.3}, "Ni 3d": {"electrons_per_atom": 8.9, "centre_eV": -1.79, "lower_mark_eV": -3.3, "upper_mark_eV": -0.7}, "Sn 5s": {"electrons_per_atom": 1.4, "centre_eV": -8.34, "lower_mark_eV": -10.0, "upper_mark_eV": -4.3}, "Sn 5p": {"electrons_per_atom": 3.1, "centre_eV": -3.63, "lower_mark_eV": -5.9, "upper_mark_eV": -1.0}}, "states_at_the_fermi_level_per_eV_per_atom": 0.58, "mean_states_per_eV_per_atom_in_ranges_from_the_fermi_level": {"−1.5 to 0 eV": 1.61, "−0.3 to 0 eV": 0.69, "0 to 0.3 eV": 0.53, "0 to 1.5 eV": 0.4}, "shares_at_the_fermi_level_percent": {"Ni 3d": 55, "Sn 5p": 17, "Sm 5d": 17, "Sn 5s": 2, "the rest": 8}, "states_at_the_fermi_level_per_eV_per_atom_of_its_element": {"Sm 5d": 0.7, "Ni 3d": 0.57, "Sn 5s": 0.036, "Sn 5p": 0.35}}, "ground_state": {"method": "r²SCAN", "program": "our DFT code", "energy_above_hull_meV_per_atom": 0, "magnetic_order_without_4f_moments": "none"}, "notes_on_the_results": {"notes": ["Within 1.5 eV of the Fermi level the density of states, per eV and atom and averaged over about 0.1 eV, is highest (2.77) at −1.10 eV. It stays above half of that from −1.68 to −0.53 eV, which reaches beyond those 1.5 eV. Within 1.5 eV of the Fermi level it is lowest (0.20) at +1.10 eV."]}, "run_times": {"this_property": ["Our DFT code, r²SCAN single point with density of states (14 atoms, 7×7×7 k-mesh, 12×12×12 k-mesh for the density of states): 33 s on 16 vCPUs (AMD EPYC)."]}}